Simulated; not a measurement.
{"formula": "FePa2GeO8", "space_group": "Cmmm", "property": "effective masses", "method": {"name": "r²SCAN+U without spin–orbit coupling or phonons, as the bare bands' conductivity masses, averaged over each edge's carriers at 300 K", "program": "The DFT code and BoltzTraP2 26.3.1"}, "notes": ["A carrier's mass is the harmonic mean over directions.", "The distance to the next band is the least at one k-point, among the states within 0.1 eV of the edge.", "The masses are averaged over magnetic domains.", "The moments are held in their order, which a real crystal may have lost at 300 K. Another order, even of nearly the same energy, can halve or double a heavy mass.", "Values are capped at 50 mₑ. A heavier mass is only rough, and the interpolation's noise can make it far too light.", "These masses can depend strongly on the U, and with the same U two codes differed by a quarter in one of our tests. Real carriers in such a crystal may hop as small polarons, which are left out.", "In reality an actinide's 5f bands are much changed by spin–orbit coupling and by correlation, which are left out, so the figures for any edge that is made of them are only a rough guide.", "The remaining notes are on the crystal's structure and ground state.", "Few compounds of Pa have been made, so a missing competing phase is likelier than usual.", "In our tests on oxides, the gap in r²SCAN with a U missed measured ones by 0.5 eV on average, and was about as often too wide as too narrow.", "r²SCAN+U can choose the wrong magnetic order, or give one to a crystal that really has none."], "caution": "Some of these results are doubtful; see the notes after them.", "values": {"electron_mass_mₑ": 6.7, "electron_masses_by_direction_mₑ": {"along c": 4.3, "along a": 5.0, "along b": "over 50"}, "electron_density_of_states_mass_mₑ": 9.5, "effective_density_of_conduction_states_at_300_K_per_cm3": 7.3e+20, "distance_to_the_next_conduction_band_of_its_spin_eV": 0.01, "hole_mass_mₑ": "over 50", "hole_masses_by_direction_mₑ": {"along b": "over 50", "along a": "over 50", "along c": "over 50"}, "hole_density_of_states_mass_mₑ": 20, "effective_density_of_valence_states_at_300_K_per_cm3": 2.2e+21, "distance_to_the_next_valence_band_of_its_spin_eV": 0.48}, "structure": {"cell": {"a": 6.516, "b": 6.703, "c": 7.044}, "sites": [["Fe", "2a", 0, 0, 0], ["Pa", "4l", 0, 0.5, 0.2524], ["Ge", "2d", 0, 0, 0.5], ["O", "4g", 0.2991, 0, 0], ["O", "4h", 0.291, 0, 0.5], ["O", "8n", 0, 0.187, 0.2917]], "relaxed_in": "r²SCAN+U (U = 2.5 eV on Fe)", "starting_structure": "a calculated one from the Alexandria database"}, "ground_state": {"method": "r²SCAN+U", "program": "dft", "energy_above_hull_meV_per_atom": 102, "magnetic_order": "antiferromagnetic"}, "notes_on_the_results": {"notes": ["Electrons: 4.32 mₑ along c, 5.04 along a and 70 along b, with a harmonic mean of 6.75. Their density-of-states mass, with all bands and valleys, is 9.48 mₑ. At the edge's own wavevector, the next band of its spin lies 0.09 eV higher. Among the states within 0.1 eV of the edge, that vertical distance falls to about 0.01 eV.", "Holes: 54 mₑ along b, 63 along a and 68 along c, with a harmonic mean of 61. Their density-of-states mass, with all bands and valleys, is 19.7 mₑ. At the edge's own wavevector, the next band of its spin lies 0.78 eV lower. Among the states within 0.1 eV of the edge, that vertical distance falls to about 0.48 eV.", "The magnetic cell is twice as large as the crystal's primitive cell. That folds the bands, so the next band can be the same one, brought from another wavevector."], "on_the_method": {"known_error": "We have no test on magnets or on bands as narrow as its electrons' and holes', whose masses depend strongly on the functional and the U, and whose real carriers often hop as small polarons."}}, "run_times": {"this_property": ["r²SCAN+U single point with band energies, 5 runs (24 atoms, 128 k-points, spin-polarised): from 51 s (bands at 163 k-points) to 4.6 min (bands at 320 k-points) on 16 vCPUs, summing to 12 min.", "BoltzTraP2, band interpolation and Boltzmann transport (24 atoms, 20 bands, 473 irreducible k-points): 9 s on 4 vCPUs (AMD EPYC).", "Together these used 3.1 vCPU-hours."]}}